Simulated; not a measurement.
{"formula": "C10H8N14Zn", "space_group": "P-1", "property": "surface energy and band edges", "of": {"face": "(0 0 1)", "termination": "H, with N at 0.11 Å beneath it as cut"}, "method": {"name": "r²SCAN+rVV10 on a slab, with HSE06 for the band edges that are marked so", "program": "dft", "known_error": "In our tests on ten faces, ionisation energies were on average 0.4 eV off in HSE06 and 0.8 in r²SCAN, and up to 1.1 and 1.7 too low (MgO), and seven faces' affinities 0.3 and 0.4 eV off on average, and up to 0.9 and 1.2; the surface energy is untested."}, "notes": ["Layers, chains or molecules can stay where they began, with forces under the limit, so the outer atoms' moves are unsure.", "The cut breaks no bond between nearest neighbours.", "The slab is bare and stoichiometric. A learned potential (PET-OMat) chose its cut, and r²SCAN+rVV10 relaxed it from the crystal's own positions, with its middle held. A reconstruction may have been missed.", "The remaining notes are on the crystal's structure and ground state.", "r²SCAN makes azides too stable beside N₂. So an azide can seem stable though the real one would release energy by giving off N₂.", "The gap in r²SCAN+rVV10 is typically 20 to 30% too narrow, by our tests."], "caution": "Some of these results are doubtful; see the notes after them.", "structure": {"cell": {"a": 8.083, "b": 8.125, "c": 11.707, "alpha": 109.82, "beta": 90.24, "gamma": 99.67}, "sites": [["Zn", "2i", 0.2007, 0.0178, 0.4808], ["C", "2i", 0.1561, 0.0573, 0.1217], ["C", "2i", 0.1666, 0.0018, 0.2202], ["C", "2i", 0.1698, 0.2388, 0.1427], ["C", "2i", 0.1951, 0.3576, 0.2627], ["C", "2i", 0.2036, 0.2883, 0.3549], ["C", "2i", 0.2583, 0.7466, 0.5963], ["C", "2i", 0.2909, 0.0285, 0.7372], ["C", "2i", 0.3177, 0.6792, 0.6787], ["C", "2i", 0.3505, 0.9744, 0.8268], ["C", "2i", 0.3649, 0.7966, 0.797], ["N", "2i", 0.026, 0.1765, 0.5803], ["N", "2i", 0.0559, 0.2924, 0.6773], ["N", "2i", 0.0852, 0.4051, 0.7705], ["N", "2i", 0.1599, 0.2882, 0.0397], ["N", "2i", 0.1734, 0.4476, 0.0534], ["N", "2i", 0.1847, 0.5855, 0.0492], ["N", "2i", 0.1892, 0.1143, 0.3354], ["N", "2i", 0.2465, 0.918, 0.6231], ["N", "2i", 0.3466, 0.8274, 0.3639], ["N", "2i", 0.4089, 0.2387, 0.5658], ["N", "2i", 0.4279, 0.7479, 0.8901], ["N", "2i", 0.4419, 0.5919, 0.8681], ["N", "2i", 0.464, 0.4561, 0.8632], ["N", "2i", 0.469, 0.7959, 0.3998], ["H", "2i", 0.1386, 0.9615, 0.0302], ["H", "2i", 0.1586, 0.8623, 0.2069], ["H", "2i", 0.208, 0.5, 0.2833], ["H", "2i", 0.2235, 0.3741, 0.4494], ["H", "2i", 0.2189, 0.662, 0.5034], ["H", "2i", 0.2805, 0.1662, 0.7567], ["H", "2i", 0.3288, 0.5402, 0.6515], ["H", "2i", 0.388, 0.0683, 0.9174]], "relaxed_in": "r²SCAN+rVV10", "starting_structure": "a measured one from the Crystallography Open Database", "slab": {"atoms": 132, "thickness_A": 22.0, "surface_cell": {"a": 8.08, "b": 8.12, "gamma": 99.7}}}, "values": {"surface_energy_J_per_m2": null, "ionisation_energy_eV": 5.41, "electron_affinity_eV": 2.66, "ionisation_energy_hse06_eV": 5.97, "electron_affinity_hse06_eV": 2.27, "gap_at_face_eV": 2.75, "tensile_surface_stress_averaged_over_directions_N_per_m": 0.1, "outer_atoms_move_out_from_slab_middle_A": {"H": 0.0}}, "ground_state": {"method": "r²SCAN+rVV10", "program": "dft", "energy_above_hull_meV_per_atom": 377, "magnetic_order": "none"}, "notes_on_the_results": {"notes": ["Relaxed in a learned potential, the crystal would itself distort in this face's cell. That may have lowered the surface energy by up to 0.03 J/m², so it isn't given as a value. The slab's free planes may have distorted too, so its other values are less sure."]}, "run_times": {"this_property": ["The learned potential PET-OMat, first guess at the structure, which DFT may not use (66 atoms): 59 s on 4 vCPUs (AMD EPYC).", "The learned potential PET-OMat, screening and relaxations of candidate slabs, 6 runs: from 9 s (at most 128 atoms) to 37 min (at most 200 atoms, 12 faces) on 16 vCPUs, summing to 60 min.", "r²SCAN+rVV10 relaxation in a fixed cell, 6 runs (4 k-points, cell with vacuum): from 27 s (66 atoms, 6 steps) to 7.5 min (198 atoms, 18 steps) on 16 vCPUs (Intel Xeon), summing to 17 min.", "r²SCAN+rVV10 single point, 12 runs: from 10 s (66 atoms, 4 k-points, cell with vacuum) to 66 s (132 atoms, 4 k-points, cell with vacuum) on 16 vCPUs (Intel Xeon), summing to 7.9 min.", "r²SCAN+rVV10 single point with band energies, 5 runs: from 12 s (66 atoms, 12 k-points, bands at 1 k-point) to 3.1 min (198 atoms, 4 k-points, bands at 14 k-points, cell with vacuum) on 16 vCPUs (Intel Xeon), summing to 8.0 min.", "HSE06 single point with band energies (66 atoms, 12 k-points, bands at 1 k-point): 50 s on 32 vCPUs (Intel Xeon).", "HSE06 single point, 3 runs (4 k-points, cell with vacuum): from 68 s (66 atoms) to 5.3 min (132 atoms) on 16 vCPUs (Intel Xeon), summing to 9.0 min.", "Together these used 28 vCPU-hours.", "These runs were for 3 cuts of its faces together."]}}